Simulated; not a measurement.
{"formula": "C8H5MnO3", "space_group": "P2_1/c", "property": "band gap", "method": {"name": "HSE06, without phonons or spin–orbit coupling, but for the values that name the coupling", "program": "dft", "known_error": "In our tests on crystals of molecules or rare-gas atoms, HSE06's gap was 2 to 4.6 eV narrower than our G₀W₀'s and 3.8 narrower than one measured band gap, though 0.3 above one edge of absorption."}, "notes": ["Coordinates of k are in the reciprocal axes of the conventional cell."], "values": {"band_gap_eV": 5.2, "gap_type": "direct", "valence_top_at": "zone-boundary point k = (0.5, 0, 0)", "conduction_bottom_at": "zone-boundary point k = (0.5, 0, 0)", "least_direct_gap_eV": 5.2, "band_gap_with_spin_orbit_eV": 5.2}, "structure": {"cell": {"a": 10.563, "b": 6.785, "c": 11.801, "beta": 118.96}, "sites": [["Mn", "4e", 0.2348, 0.0051, 0.2064], ["H", "4e", 0.1479, 0.5984, 0.173], ["H", "4e", 0.1719, 0.7291, 0.4801], ["H", "4e", 0.3782, 0.7019, 0.3987], ["H", "4e", 0.4164, 0.5102, 0.5874], ["H", "4e", 0.4558, 0.055, 0.6551], ["C", "4e", 0.0741, 0.5178, 0.7173], ["C", "4e", 0.1625, 0.1923, 0.0868], ["C", "4e", 0.2356, 0.8083, 0.6841], ["C", "4e", 0.2477, 0.7157, 0.5822], ["C", "4e", 0.3069, 0.1783, 0.3337], ["C", "4e", 0.3566, 0.7521, 0.8036], ["C", "4e", 0.3775, 0.6009, 0.6388], ["C", "4e", 0.4446, 0.6242, 0.775], ["O", "4e", 0.0296, 0.0377, 0.7743], ["O", "4e", 0.1176, 0.1858, 0.5088], ["O", "4e", 0.3571, 0.2106, 0.9185]], "relaxed_in": "r²SCAN+rVV10", "starting_structure": "a measured one from the Crystallography Open Database"}, "ground_state": {"method": "r²SCAN+rVV10", "program": "dft", "energy_above_hull_meV_per_atom": 308, "band_gap_eV": 3.93, "magnetic_order": "none"}, "notes_on_the_results": {"notes": ["The valence bands are as high at Γ, to within 0.01 eV.", "Spin–orbit coupling doesn't change the gap in r²SCAN on this structure, and so is taken not to change HSE06's.", "The remaining notes are on the crystal's structure and ground state.", "Its volume ends 6% smaller than in the measured structure from which it began. The calculation leaves out thermal and zero-point expansion."]}, "run_times": {"this_property": ["HSE06 single point with band energies (68 atoms, 9 k-points, bands at 8 k-points): 74 s on 16 vCPUs (Intel Xeon).", "r²SCAN single point, 2 runs (68 atoms): 18 s (18 k-points) and 27 s (60 k-points) on 16 vCPUs (Intel Xeon).", "r²SCAN single point with band energies, 2 runs (68 atoms, 18 k-points): 15 s (bands at 5 k-points) and 88 s (bands at 59 k-points) on 16 vCPUs (Intel Xeon).", "r²SCAN+SOC single point with band energies (68 atoms, 18 k-points, with a search for the band edges over many further k-points): 56 s on 16 vCPUs (Intel Xeon).", "Together these used 74 vCPU-minutes.", "Of these, the runs added for a study of the band edges with spin–orbit coupling (methods run: r²SCAN, r²SCAN+SOC) used 54 vCPU-minutes.", "A calculation may also rest on runs that weren't added for it."]}}